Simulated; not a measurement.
{"formula": "Au8Zn2Al", "space_group": "C2/m", "property": "optical response and colour of a metal", "method": {"name": "r²SCAN", "program": "dft", "known_error": "In our tests on 21 metals, its reflectance near 633 nm missed the measured one by 4 percentage points in the median, but by 19 to 28 in copper, TiN and AuAl₂, and in an earlier test by 38 in VN."}, "notes": ["The spectrum is that of independent particles, without local fields or spin–orbit coupling. The free electrons' damping isn't calculated, but taken as 0.1 eV. The transitions between bands are smeared by 0.1 eV, and their lifetimes, which would smooth peaks and dips, are left out.", "A reflectance is a flat surface's at normal incidence, and the colour is that of its mirror reflection in daylight. They and ε are means over polarisations. The film is free-standing and has that mean ε, and the sunlight is AM1.5G. The sphere is far smaller than the wavelength, and a value for a range is a mean over photon energy.", "r²SCAN puts the filled d bands of Au too high, so any transitions from them begin too low, in a true metal by some tenths of an eV.", "The lowest plasmon is taken as the first energy at which ε₁ rises through zero with an ε₂ under 2, or under 5 if that zero is sharp."], "caution": "The crystal's structure or ground state is in some doubt; see the notes after the results.", "values": {"unscreened_plasma_energy_of_free_electrons_eV": 6.69, "least_unscreened_plasma_energy_over_polarisations_eV": 6.11, "polarisation_of_plasmon_and_onset": "in the direction in which the crystal conducts best", "lowest_plasmon_eV": null, "interband_onset_eV": null, "reflectance_percent": {"450 nm": 62, "550 nm": 71, "633 nm": 75, "650 nm": 76}, "permittivity_at_633_nm": {"ε1": -15, "ε2": 13}, "interband_ε2": {"0.5 eV": 103, "0.75 eV": 54, "1 eV": 36, "1.25 eV": 28, "1.5 eV": 21, "2 eV": 13, "3 eV": 7.7, "5 eV": 4.4}, "plasmonic_quality_−ε1/ε2_at_633_nm": 1.1, "colour_CIELAB": {"L*": 87, "a*": 0, "b*": 8, "C*": 8}, "sunlight_absorbed_by_an_opaque_piece_percent": 24, "daylight_through_a_10_nm_film_percent": 30, "width_of_hyperbolic_range_eV": 0.0, "absorption_of_a_small_sphere_in_water_um2_per_um3": {"400 to 700 nm": 21, "700 to 1350 nm": 2.7}, "mean_interband_ε2_from_800_to_2500_nm": 43}, "structure": {"cell": {"a": 14.642, "b": 4.29, "c": 6.476, "beta": 113.72}, "sites": [["Au", "4i", 0.1173, 0, 0.4281], ["Au", "4i", 0.1566, 0, 0.904], ["Au", "4i", 0.3213, 0, 0.7759], ["Au", "4i", 0.4831, 0, 0.2487], ["Zn", "4i", 0.3091, 0, 0.3236], ["Al", "2a", 0, 0, 0]], "relaxed_in": "r²SCAN", "starting_structure": "a guess, made by putting other elements into a known structure and scaling its cell"}, "ground_state": {"method": "r²SCAN", "program": "dft", "energy_above_hull_meV_per_atom": 15, "magnetic_order": "none"}, "notes_on_the_results": {"notes": ["The free electrons' plasma energy is 6.69 eV (7.3 along b, 6.6 perpendicular to the ab plane and 6.1 along a). The plasmon is given for light polarised in the direction in which the crystal conducts best. That polarisation's ε₁ first rises through zero at 5.85 eV, but with an ε₂ of 4.0 that is too damped to count as a plasmon. With such a loss a zero counts only if its width is under a fifth of its energy, and this one's width is 4.90 eV. That polarisation has no plasmon up to 22 eV.", "For light polarised in the direction in which the crystal conducts best, the ε₂ of the transitions between bands is already over 1 at 0.3 eV, the lowest energy that is looked at, so no onset is given.", "At 633 nm, depending on the polarisation, the reflectance runs from 70 to 79%, a contrast of 8 points by the unrounded values.", "The absorption of a small sphere of it in water has no strong, clear peak between 0.5 and 5 eV, but rises to 92 μm² per μm³ by 5 eV. The sphere's plasmon needs ε₁ near −3.5 and a small ε₂.", "From 5.49 eV to 5.97 eV, ε₁ is negative for one polarisation and positive for another. But to count as hyperbolic it has to be larger in size than ε₂ in both, and no such range is 0.05 eV wide. Within that stretch it comes nearest at 5.84 eV, where ε is −0.23 + 3.8i at 35° from a and 0.23 + 4.0i at 11° from c.", "The remaining notes are on the crystal's structure and ground state.", "The crystal's relaxation moved far from the starting structure."]}, "run_times": {"this_property": ["r²SCAN single point with independent-particle optics (11 atoms, 320 k-points, 80-point k-mesh for the optics, 148 bands, k·p interpolation between the k-points): 49 s on 16 vCPUs (Intel Xeon)."]}}